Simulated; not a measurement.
{"material": "monolayer SnS on Co(0001)", "family": "contacts to monolayer semiconductors", "design": {"channel": "SnS", "contact": "Co", "face": null}, "system": "monolayer SnS on Co(0001)", "channel": "SnS", "contact": "Co", "contact_structure": "hcp", "contact_face": "(0001)", "method": "One unstrained sheet on a slab of the contact, relaxed in r²SCAN+rVV10 by our DFT code, with 0.1 eV of Gaussian smearing, from a structure that the learned potential PET-MAD had chosen and relaxed. The free sheet's HSE06 band edges, with spin–orbit shifts from r²SCAN in VASP, are placed by the electrostatic potential at the sheet's innermost atoms. The values are the cells' weighted mean.", "check_against_measurements": {"summary": "Against published spectra of 18 monolayers on clean conductors (such as those of Bruix et al.), hole barriers were 0.20 eV off (root mean square, and 0.64 at worst), and the change from one channel to another 0.13 eV off, while three monolayer transistors' electron barriers (Xing et al. and Liu et al.) were 0.16 to 0.63 eV under the calculated ones. The change from one contact to another is much less sure: in those spectra it was 0.23 eV off, no better than predicting no change (0.20), and in devices, mostly of thicker flakes that were calculated as one sheet, it was 0.34 eV off against 0.42, a gain that rests on one laboratory's series, with only 5 of 14 large calculated changes measured at half their size or more. One more measured contact gave no result, as its relaxation didn't settle. A later comparison, with one spectrum each of MoSSe, WSSe, PtTe₂, phosphorene, arsenene and PbI₂ (such as that of Sakano et al.), was worse: their hole barriers were 0.38 eV off (0.73 for phosphorene), and a change of channel 0.41 eV, against 0.73 for predicting none. Beyond those, only the dichalcogenides of Mo and W, PtSe₂, InSe and GaSe were compared. The other properties, the metallic compounds and most of the other contacts weren't.", "properties": {"electron barrier": {"bar": "missed, with an error of 0.23 eV in a change of contact in spectra, against 0.20 for predicting no change, though it met the bar in devices and, over all the spectra, for a change of channel", "least_change_taken_as_resolved": "0.45 eV"}, "hole barrier": {"bar": "missed, with an error of 0.23 eV in a change of contact in spectra, against 0.20 for predicting no change, though it met the bar in devices and, over all the spectra, for a change of channel", "least_change_taken_as_resolved": "0.45 eV"}}, "failed": {"a barrier's change between two contacts, against spectra": "an error in a change of 0.23 eV, against a bar of 0.40 and 0.20 for predicting no change, though it beat that against devices"}}, "limits": "This is an ideal, clean and static contact to an undoped sheet, unlike a metal that is evaporated straight onto one. The free sheet's edges are moved rigidly, which leaves out the contact's screening of the gap and the mixing of their states. Barriers read from transistors can be far lower. Only pure Fe, Co and Ni have spin, and no charge density wave is looked for, though a contact's free top layer can relax into one. The sheet can shift one thin slab's work function by up to about 0.3 eV.", "caution": "Some of these results are doubtful; see the notes after them.", "definitions": "The electron barrier is the sheet's conduction edge less the Fermi level, and the hole barrier the Fermi level less its valence edge. The spacing is between the two facing planes of atoms. The work of separation parts the two without letting either relax.", "free_sheet": {"structure": "puckered", "lattice_A": [3.959, 4.351], "ionisation_energy_eV": 5.134, "electron_affinity_eV": 2.996}, "values": {"electron_barrier_eV": 0.9, "hole_barrier_eV": 1.238, "work_function_of_slab_underside_eV": 5.065, "vacuum_level_change_on_adding_sheet_eV": -0.813, "rigid_work_of_separation_J_per_m2": 2.609, "spacing_between_outer_planes_A": 2.252}, "cells": [{"contact_thickness": "5 planes", "contact_strains": [0.0294, -0.0204], "area_A2": 68.9, "weight": 0.5, "values": {"electron_barrier_eV": 0.903, "hole_barrier_eV": 1.235, "work_function_of_slab_underside_eV": 5.058, "vacuum_level_change_on_adding_sheet_eV": -0.77, "rigid_work_of_separation_J_per_m2": 2.447, "spacing_between_outer_planes_A": 2.296}, "largest_force_eV_per_A": 0.019, "structure_from_learned_potential": {"cell_A": [[0.0, 8.701, 0.0], [-7.919, -4.351, 0.0], [0.0, 0.0, 27.727]], "symbols": ["Sn", "Sn", "S", "S", "Sn", "Sn", "S", "S", "Sn", "Sn", "S", "S", "Sn", "Sn", "S", "S", "Co", "Co", "Co", "Co", "Co", "Co", "Co", "Co", "Co", "Co", "Co", "Co", "Co", "Co", "Co", "Co", "Co", "Co", "Co", "Co", "Co", "Co", "Co", "Co", "Co", "Co", "Co", "Co", "Co", "Co", "Co", "Co", "Co", "Co", "Co", "Co", "Co", "Co", "Co", "Co", "Co", "Co", "Co", "Co", "Co", "Co", "Co", "Co", "Co", "Co", "Co", "Co", "Co", "Co", "Co", "Co", "Co", "Co", "Co", "Co", "Co", "Co", "Co", "Co", "Co"], "positions_A": [[-8.509, 2.942, 16.724], [-5.416, 4.182, 19.429], [-8.17, 2.96, 19.069], [-7.347, 5.669, 16.252], [-9.212, 7.873, 16.866], [-6.24, 9.318, 19.139], [-8.082, 7.43, 19.174], [-6.268, 9.473, 16.33], [-4.665, 3.078, 16.798], [-1.915, 4.383, 20.669], [-3.81, 2.608, 20.726], [-2.936, 4.887, 18.375], [-3.703, 6.795, 16.746], [-2.287, 9.264, 19.614], [-4.294, 7.629, 19.097], [-2.685, 10.034, 17.079], [0.002, -0.036, 14.704], [-0.593, 2.315, 14.686], [-2.504, 0.712, 14.863], [-4.301, -0.995, 14.578], [-6.003, -2.692, 14.703], [-1.259, 4.671, 14.653], [-3.076, 3.013, 14.641], [-4.893, 1.319, 14.716], [-6.717, -0.399, 14.636], [-1.928, 7.009, 14.689], [-3.69, 5.306, 14.643], [-5.496, 3.673, 14.57], [-7.297, 1.952, 14.773], [-1.421, -0.335, 12.75], [-2.03, 2.008, 12.75], [-3.858, 0.335, 12.75], [-5.685, -1.339, 12.75], [-7.513, -3.012, 12.75], [-2.64, 4.351, 12.75], [-4.467, 2.677, 12.75], [-6.294, 1.004, 12.75], [-0.203, 3.681, 12.75], [-3.249, 6.693, 12.75], [-5.076, 5.02, 12.75], [-6.903, 3.347, 12.75], [-0.812, 6.024, 12.75], [0.0, 0.0, 10.819], [-0.609, 2.343, 10.819], [-2.436, 0.669, 10.819], [-4.264, -1.004, 10.819], [-6.091, -2.677, 10.819], [-1.218, 4.685, 10.819], [-3.046, 3.012, 10.819], [-4.873, 1.339, 10.819], [-6.7, -0.335, 10.819], [-1.827, 7.028, 10.819], [-3.655, 5.355, 10.819], [-5.482, 3.681, 10.819], [-7.31, 2.008, 10.819], [-1.421, -0.335, 8.878], [-2.03, 2.008, 8.878], [-3.858, 0.335, 8.878], [-5.685, -1.339, 8.878], [-7.513, -3.012, 8.878], [-2.64, 4.351, 8.878], [-4.467, 2.677, 8.878], [-6.294, 1.004, 8.878], [-0.203, 3.681, 8.878], [-3.249, 6.693, 8.878], [-5.076, 5.02, 8.878], [-6.903, 3.347, 8.878], [-0.812, 6.024, 8.878], [0.0, 0.0, 7.0], [-0.609, 2.343, 7.0], [-2.436, 0.669, 7.0], [-4.264, -1.004, 7.0], [-6.091, -2.677, 7.0], [-1.218, 4.685, 7.0], [-3.046, 3.012, 7.0], [-4.873, 1.339, 7.0], [-6.7, -0.335, 7.0], [-1.827, 7.028, 7.0], [-3.655, 5.355, 7.0], [-5.482, 3.681, 7.0], [-7.31, 2.008, 7.0]]}, "structure_after_dft": {"cell_A": [[0.0, 8.701, 0.0], [-7.919, -4.351, 0.0], [0.0, 0.0, 27.727]], "symbols": ["Sn", "Sn", "S", "S", "Sn", "Sn", "S", "S", "Sn", "Sn", "S", "S", "Sn", "Sn", "S", "S", "Co", "Co", "Co", "Co", "Co", "Co", "Co", "Co", "Co", "Co", "Co", "Co", "Co", "Co", "Co", "Co", "Co", "Co", "Co", "Co", "Co", "Co", "Co", "Co", "Co", "Co", "Co", "Co", "Co", "Co", "Co", "Co", "Co", "Co", "Co", "Co", "Co", "Co", "Co", "Co", "Co", "Co", "Co", "Co", "Co", "Co", "Co", "Co", "Co", "Co", "Co", "Co", "Co", "Co", "Co", "Co", "Co", "Co", "Co", "Co", "Co", "Co", "Co", "Co", "Co"], "positions_A": [[-8.615, 3.099, 16.93], [-5.969, 4.558, 19.488], [-8.243, 3.198, 19.345], [-7.443, 5.668, 16.536], [-9.123, 7.881, 17.064], [-6.342, 9.532, 19.4], [-8.293, 7.745, 19.506], [-6.296, 9.49, 16.61], [-4.815, 3.269, 17.085], [-2.339, 4.895, 20.588], [-4.208, 3.046, 20.821], [-3.112, 5.09, 18.135], [-3.662, 7.364, 17.074], [-2.554, 9.751, 20.121], [-4.3, 7.861, 19.517], [-2.856, 10.342, 17.576], [-0.012, -0.047, 14.746], [-0.626, 2.286, 14.725], [-2.496, 0.641, 14.72], [-4.319, -1.084, 14.696], [-6.074, -2.721, 14.799], [-1.272, 4.618, 14.73], [-3.11, 2.944, 14.717], [-4.927, 1.28, 14.787], [-6.736, -0.396, 14.72], [-1.898, 6.976, 14.708], [-3.707, 5.272, 14.732], [-5.505, 3.637, 14.681], [-7.371, 1.969, 14.882], [-1.421, -0.335, 12.782], [-2.03, 2.008, 12.782], [-3.858, 0.335, 12.782], [-5.685, -1.339, 12.782], [-7.513, -3.012, 12.782], [-2.64, 4.351, 12.782], [-4.467, 2.677, 12.782], [-6.294, 1.004, 12.782], [-0.203, 3.681, 12.782], [-3.249, 6.693, 12.782], [-5.076, 5.02, 12.782], [-6.903, 3.347, 12.782], [-0.812, 6.024, 12.782], [0.0, 0.0, 10.78], [-0.609, 2.343, 10.78], [-2.436, 0.669, 10.78], [-4.264, -1.004, 10.78], [-6.091, -2.677, 10.78], [-1.218, 4.685, 10.78], [-3.046, 3.012, 10.78], [-4.873, 1.339, 10.78], [-6.7, -0.335, 10.78], [-1.827, 7.028, 10.78], [-3.655, 5.355, 10.78], [-5.482, 3.681, 10.78], [-7.31, 2.008, 10.78], [-1.421, -0.335, 8.753], [-2.03, 2.008, 8.753], [-3.858, 0.335, 8.753], [-5.685, -1.339, 8.753], [-7.513, -3.012, 8.753], [-2.64, 4.351, 8.753], [-4.467, 2.677, 8.753], [-6.294, 1.004, 8.753], [-0.203, 3.681, 8.753], [-3.249, 6.693, 8.753], [-5.076, 5.02, 8.753], [-6.903, 3.347, 8.753], [-0.812, 6.024, 8.753], [0.0, 0.0, 6.827], [-0.609, 2.343, 6.827], [-2.436, 0.669, 6.827], [-4.264, -1.004, 6.827], [-6.091, -2.677, 6.827], [-1.218, 4.685, 6.827], [-3.046, 3.012, 6.827], [-4.873, 1.339, 6.827], [-6.7, -0.335, 6.827], [-1.827, 7.028, 6.827], [-3.655, 5.355, 6.827], [-5.482, 3.681, 6.827], [-7.31, 2.008, 6.827]]}}, {"contact_thickness": "6 planes", "contact_strains": [0.0294, -0.0204], "area_A2": 68.9, "weight": 0.5, "values": {"electron_barrier_eV": 0.898, "hole_barrier_eV": 1.24, "work_function_of_slab_underside_eV": 5.072, "vacuum_level_change_on_adding_sheet_eV": -0.856, "rigid_work_of_separation_J_per_m2": 2.772, "spacing_between_outer_planes_A": 2.207}, "largest_force_eV_per_A": 0.036, "structure_from_learned_potential": {"cell_A": [[0.0, 8.701, 0.0], [-7.919, -4.351, 0.0], [0.0, 0.0, 29.709]], "symbols": ["Sn", "Sn", "S", "S", "Sn", "Sn", "S", "S", "Sn", "Sn", "S", "S", "Sn", "Sn", "S", "S", "Co", "Co", "Co", "Co", "Co", "Co", "Co", "Co", "Co", "Co", "Co", "Co", "Co", "Co", "Co", "Co", "Co", "Co", "Co", "Co", "Co", "Co", "Co", "Co", "Co", "Co", "Co", "Co", "Co", "Co", "Co", "Co", "Co", "Co", "Co", "Co", "Co", "Co", "Co", "Co", "Co", "Co", "Co", "Co", "Co", "Co", "Co", "Co", "Co", "Co", "Co", "Co", "Co", "Co", "Co", "Co", "Co", "Co", "Co", "Co", "Co", "Co", "Co", "Co", "Co", "Co", "Co", "Co", "Co", "Co", "Co", "Co", "Co", "Co", "Co", "Co", "Co", "Co"], "positions_A": [[-8.389, 3.051, 18.723], [-5.238, 4.486, 21.502], [-7.661, 3.265, 21.038], [-7.439, 5.706, 18.187], [-9.209, 8.118, 18.816], [-6.244, 9.382, 21.138], [-7.901, 7.313, 21.033], [-6.377, 9.514, 18.292], [-4.773, 4.197, 18.658], [-1.63, 4.087, 22.709], [-3.675, 2.466, 22.373], [-2.481, 5.179, 20.609], [-3.485, 6.964, 18.663], [-2.278, 9.587, 20.831], [-4.205, 7.814, 20.908], [-3.309, 10.225, 18.306], [-0.003, -0.021, 16.612], [-0.616, 2.356, 16.654], [-2.454, 0.65, 16.581], [-4.315, -1.009, 16.498], [-6.041, -2.704, 16.641], [-1.247, 4.688, 16.535], [-3.051, 3.031, 16.799], [-4.877, 1.302, 16.811], [-6.715, -0.388, 16.589], [-1.852, 7.018, 16.607], [-3.674, 5.345, 16.625], [-5.523, 3.623, 16.468], [-7.314, 1.966, 16.715], [-1.421, -0.335, 14.677], [-2.03, 2.008, 14.677], [-3.858, 0.335, 14.677], [-5.685, -1.339, 14.677], [-7.513, -3.012, 14.677], [-2.64, 4.351, 14.677], [-4.467, 2.677, 14.677], [-6.294, 1.004, 14.677], [-0.203, 3.681, 14.677], [-3.249, 6.693, 14.677], [-5.076, 5.02, 14.677], [-6.903, 3.347, 14.677], [-0.812, 6.024, 14.677], [0.0, 0.0, 12.749], [-0.609, 2.343, 12.749], [-2.436, 0.669, 12.749], [-4.264, -1.004, 12.749], [-6.091, -2.677, 12.749], [-1.218, 4.685, 12.749], [-3.046, 3.012, 12.749], [-4.873, 1.339, 12.749], [-6.7, -0.335, 12.749], [-1.827, 7.028, 12.749], [-3.655, 5.355, 12.749], [-5.482, 3.681, 12.749], [-7.31, 2.008, 12.749], [-1.421, -0.335, 10.817], [-2.03, 2.008, 10.817], [-3.858, 0.335, 10.817], [-5.685, -1.339, 10.817], [-7.513, -3.012, 10.817], [-2.64, 4.351, 10.817], [-4.467, 2.677, 10.817], [-6.294, 1.004, 10.817], [-0.203, 3.681, 10.817], [-3.249, 6.693, 10.817], [-5.076, 5.02, 10.817], [-6.903, 3.347, 10.817], [-0.812, 6.024, 10.817], [0.0, 0.0, 8.878], [-0.609, 2.343, 8.878], [-2.436, 0.669, 8.878], [-4.264, -1.004, 8.878], [-6.091, -2.677, 8.878], [-1.218, 4.685, 8.878], [-3.046, 3.012, 8.878], [-4.873, 1.339, 8.878], [-6.7, -0.335, 8.878], [-1.827, 7.028, 8.878], [-3.655, 5.355, 8.878], [-5.482, 3.681, 8.878], [-7.31, 2.008, 8.878], [-1.421, -0.335, 7.0], [-2.03, 2.008, 7.0], [-3.858, 0.335, 7.0], [-5.685, -1.339, 7.0], [-7.513, -3.012, 7.0], [-2.64, 4.351, 7.0], [-4.467, 2.677, 7.0], [-6.294, 1.004, 7.0], [-0.203, 3.681, 7.0], [-3.249, 6.693, 7.0], [-5.076, 5.02, 7.0], [-6.903, 3.347, 7.0], [-0.812, 6.024, 7.0]]}, "structure_after_dft": {"cell_A": [[0.0, 8.701, 0.0], [-7.919, -4.351, 0.0], [0.0, 0.0, 29.709]], "symbols": ["Sn", "Sn", "S", "S", "Sn", "Sn", "S", "S", "Sn", "Sn", "S", "S", "Sn", "Sn", "S", "S", "Co", "Co", "Co", "Co", "Co", "Co", "Co", "Co", "Co", "Co", "Co", "Co", "Co", "Co", "Co", "Co", "Co", "Co", "Co", "Co", "Co", "Co", "Co", "Co", "Co", "Co", "Co", "Co", "Co", "Co", "Co", "Co", "Co", "Co", "Co", "Co", "Co", "Co", "Co", "Co", "Co", "Co", "Co", "Co", "Co", "Co", "Co", "Co", "Co", "Co", "Co", "Co", "Co", "Co", "Co", "Co", "Co", "Co", "Co", "Co", "Co", "Co", "Co", "Co", "Co", "Co", "Co", "Co", "Co", "Co", "Co", "Co", "Co", "Co", "Co", "Co", "Co", "Co"], "positions_A": [[-8.389, 3.143, 18.965], [-5.314, 4.447, 21.686], [-7.487, 3.167, 21.309], [-7.417, 5.684, 18.475], [-9.011, 7.992, 19.058], [-6.47, 9.242, 21.489], [-8.117, 7.003, 21.32], [-6.568, 9.465, 18.696], [-4.739, 4.008, 18.863], [-1.808, 3.92, 22.877], [-3.821, 2.34, 22.428], [-2.13, 5.303, 20.74], [-3.468, 6.776, 18.886], [-2.45, 9.292, 21.104], [-4.484, 7.657, 20.985], [-3.18, 10.366, 18.726], [-0.02, -0.037, 16.684], [-0.609, 2.308, 16.698], [-2.502, 0.66, 16.733], [-4.313, -1.02, 16.652], [-6.075, -2.713, 16.724], [-1.274, 4.636, 16.674], [-3.087, 2.982, 16.721], [-4.902, 1.284, 17.098], [-6.693, -0.372, 16.694], [-1.873, 7.01, 16.728], [-3.703, 5.304, 16.742], [-5.556, 3.571, 16.602], [-7.367, 1.95, 16.82], [-1.421, -0.335, 14.773], [-2.03, 2.008, 14.773], [-3.858, 0.335, 14.773], [-5.685, -1.339, 14.773], [-7.513, -3.012, 14.773], [-2.64, 4.351, 14.773], [-4.467, 2.677, 14.773], [-6.294, 1.004, 14.773], [-0.203, 3.681, 14.773], [-3.249, 6.693, 14.773], [-5.076, 5.02, 14.773], [-6.903, 3.347, 14.773], [-0.812, 6.024, 14.773], [0.0, 0.0, 12.717], [-0.609, 2.343, 12.717], [-2.436, 0.669, 12.717], [-4.264, -1.004, 12.717], [-6.091, -2.677, 12.717], [-1.218, 4.685, 12.717], [-3.046, 3.012, 12.717], [-4.873, 1.339, 12.717], [-6.7, -0.335, 12.717], [-1.827, 7.028, 12.717], [-3.655, 5.355, 12.717], [-5.482, 3.681, 12.717], [-7.31, 2.008, 12.717], [-1.421, -0.335, 10.762], [-2.03, 2.008, 10.762], [-3.858, 0.335, 10.762], [-5.685, -1.339, 10.762], [-7.513, -3.012, 10.762], [-2.64, 4.351, 10.762], [-4.467, 2.677, 10.762], [-6.294, 1.004, 10.762], [-0.203, 3.681, 10.762], [-3.249, 6.693, 10.762], [-5.076, 5.02, 10.762], [-6.903, 3.347, 10.762], [-0.812, 6.024, 10.762], [0.0, 0.0, 8.702], [-0.609, 2.343, 8.702], [-2.436, 0.669, 8.702], [-4.264, -1.004, 8.702], [-6.091, -2.677, 8.702], [-1.218, 4.685, 8.702], [-3.046, 3.012, 8.702], [-4.873, 1.339, 8.702], [-6.7, -0.335, 8.702], [-1.827, 7.028, 8.702], [-3.655, 5.355, 8.702], [-5.482, 3.681, 8.702], [-7.31, 2.008, 8.702], [-1.421, -0.335, 6.783], [-2.03, 2.008, 6.783], [-3.858, 0.335, 6.783], [-5.685, -1.339, 6.783], [-7.513, -3.012, 6.783], [-2.64, 4.351, 6.783], [-4.467, 2.677, 6.783], [-6.294, 1.004, 6.783], [-0.203, 3.681, 6.783], [-3.249, 6.693, 6.783], [-5.076, 5.02, 6.783], [-6.903, 3.347, 6.783], [-0.812, 6.024, 6.783]]}}], "notes_on_the_results": {"notes": ["a bond in the sheet has changed by over 10%, so the barriers only say where the free sheet's edges would lie"]}, "run_times": ["starting structure from the learned potential PET-MAD, 2 runs (81 to 94 atoms): 115 to 116 s each on 16 vCPUs (Intel Xeon).", "r²SCAN+rVV10 relaxation in our DFT code, 2 runs (81 to 94 atoms): 1,791 to 2,615 s each on 60 vCPUs (AMD EPYC).", "r²SCAN+rVV10 single point in our DFT code, 2 runs (81 to 94 atoms): 1,686 to 3,045 s each on 60 vCPUs (AMD EPYC, Intel Xeon).", "r²SCAN+rVV10 single points on the whole and its two parts in our DFT code, 2 runs (81 to 94 atoms): 534 to 2,672 s each on 60 vCPUs (AMD EPYC)."]}